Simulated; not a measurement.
{"formula": "BaSrSn", "space_group": "Pnma", "property": "electronic permittivity and Born charges", "method": {"name": "HSE06 perturbation theory, with the ions held, on the structure from r²SCAN", "program": "dft", "known_error": "In our tests of HSE06 on 19 crystals without moments, the electronic permittivity was typically 2% from the measured one, and at worst 35% too low."}, "notes": ["The structure's stability wasn't tested in HSE06.", "The values leave out spin–orbit coupling."], "caution": "Some of these results are doubtful; see the notes after them.", "structure": {"cell": {"a": 8.239, "b": 5.645, "c": 10.618}, "sites": [["Ba", "4c", 0.1676, 0.25, 0.0782], ["Sr", "4c", 0.0168, 0.25, 0.6801], ["Sn", "4c", 0.2336, 0.25, 0.3985]], "relaxed_in": "r²SCAN", "starting_structure": "a calculated one from the Open Quantum Materials Database"}, "values": {"electronic_permittivity": null, "refractive_index": null, "principal_refractive_indices": null, "birefringence": null, "reflectance_below_the_gap": null, "electronic_polarisability_Å3_per_formula_unit": null, "electronic_permittivity_tensor": null, "born_charges_e": null}, "ground_state": {"method": "r²SCAN", "program": "dft", "energy_above_hull_meV_per_atom": 73, "magnetic_order": "none"}, "notes_on_the_results": {"notes": ["The numbers that follow are only as calculated, and are too unsure to count as results. The response to a field didn't converge with the k-points of our usual mesh, and no finer one was run.", "Electronic permittivity ε∞, with the ions held: 13.60 along a, 13.43 along b and 13.87 along c, with a mean of 13.63. Well below the gap and above the vibrations, the mean gives a refractive index of 3.692, and the birefringence is 0.059.", "Born charges in e, as means over directions: Ba +1.64 (principal values +1.39, +1.44 and +2.09), Sr +2.23 (principal values +1.81, +2.31 and +2.58), Sn −3.88.", "Where the gap without exact exchange is narrow or closed, as it is here, HSE06's electronic permittivity can be far off.", "The remaining notes are on the crystal's structure and ground state.", "The crystal lies 73 meV per atom above another structure of this formula, one built by analogy with a form of BaCaSn, in space group Pnma too but with its atoms arranged differently.", "In r²SCAN, a gap as narrow as this crystal's is often half the real one, or less."]}, "run_times": {"this_property": ["HSE06 single point (12 atoms, 16 k-points): 28 s on 16 vCPUs (Intel Xeon).", "HSE06 DFPT permittivity and Born charges with their ground state (12 atoms, 16 k-points): 28 min on 32 vCPUs (Intel Xeon).", "Together these used 15 vCPU-hours."]}}